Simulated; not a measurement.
{"formula": "BiOCl", "space_group": "P4/nmm", "property": "the band gap in LAK, TASK, mTASK or HLE17, semilocal stand-ins for a hybrid", "method": {"name": "a meta-GGA made for gaps, starting from the crystal as relaxed in r²SCAN+rVV10", "program": "VASP 6.6.1", "settings": {"functional": "HLE17"}, "run_in": "HLE17", "in_general": "Each meta-GGA is self-consistent on the ground state's structure and magnetic order, without spin–orbit coupling. In our tests against measured gaps, mean errors for s–p semiconductors and wide-gap insulators were: TASK +0.1 and −0.5 eV, mTASK +0.4 and +0.5, LAK −0.2 and −2.4, HLE17 −0.3 and −1.7, and r²SCAN −0.6 and −2.5. All were low for oxides with empty d shells, and TASK averaged −0.7 in oxides and fluorides. VASP gives the levels, and our own scripts find the band edges. Any check in GPAW calls Libxc through a wrapper of our own for LAK and HLE17, and makes some of its PAW files afresh.", "caveats": ["HLE17's authors scaled its exchange and correlation empirically, partly to match semiconductors' measured band gaps, and this crystal may have been among those used."]}, "structure": {"origin_choice": 2, "cell": {"a": 3.887, "c": 7.377}, "sites": [["Bi", "2c", 0.25, 0.25, 0.17], ["O", "2a", 0.75, 0.25, 0], ["Cl", "2c", 0.25, 0.25, 0.6492]], "relaxed_in": "r²SCAN+rVV10", "starting_structure": "a measured one from the Crystallography Open Database"}, "values": {"band_gap_in_HLE17_in_eV": 3.43, "excess_of_the_least_direct_gap_over_the_band_gap_in_HLE17_in_eV": 0.34}, "notes_on_the_results": {"notes": ["Band gap in HLE17, by VASP, on the structure that r²SCAN+rVV10 gave: 3.43 eV, indirect, from a point near k = (0.42, 0, 0.42) to Z. The least direct gap is 3.78 eV, at Z. Here k is in the reciprocal axes of the conventional cell.", "Band gap in r²SCAN+rVV10 itself, by our DFT code in the ground state: 2.98 eV, indirect, from a point near k = (0.41, 0, 0.48) to Z."]}, "run_times": {"this_calculation": ["VASP, HLE17 ground state and band-edge search (6 atoms, 72 k-points): 92 s on 16 vCPUs (AMD EPYC)."]}}